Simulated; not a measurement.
{"formula": "WS2", "space_group": "R3m", "property": "a calculation that gave no result", "of": {"calculation": "a search for hops corrected in HSE06", "settings": {"ion": "S", "by": "interstitial", "charge": 0, "directions": 1}}, "method": {"name": "a search for hops corrected in HSE06, for the crystal as relaxed in r²SCAN+rVV10", "program": "dft"}, "notes": ["The remaining notes are on the crystal's structure and ground state.", "The gap in r²SCAN+rVV10 is typically 20 to 30% too narrow, by our tests.", "With spin–orbit coupling a gap in r²SCAN+rVV10 is usually too narrow, so it needn't be nearer the real one than the gap without."], "structure": {"cell": {"a": 3.172, "c": 18.713}, "sites": [["W", "3a", 0, 0, 0], ["S", "3a", 0, 0, 0.2499], ["S", "3a", 0, 0, 0.4168]], "relaxed_in": "r²SCAN+rVV10", "starting_structure": "a measured one from the Crystallography Open Database"}, "ground_state": {"method": "r²SCAN+rVV10", "program": "dft", "energy_above_hull_meV_per_atom": 0, "magnetic_order": "none"}, "notes_on_the_results": {"notes": ["No barrier is given for interstitial S in a neutral cell, since DFT moves the saddle's atoms so far from the learned potential's places that it may be another one. The search ran in the learned potential PET-MAD, in a supercell of 48 atoms that repeats every 9.6 Å, with the crystal's lattice held. The supercell is neutral, but its interstitial may pass charge to the crystal's bands, and a real one may be charged. The lattice is r²SCAN+rVV10's, and HSE06's own could give another barrier. Nothing is added to HSE06 for the dispersion forces that the ground state's method has. r²SCAN+rVV10 by the DFT code ran first, and put the saddle that seems to limit the path at 0.10 eV, with no correction for the cell's size. That isn't HSE06's value. As the potential relaxes it, without DFT, the interstitial can rest in several forms. Form A is at (0.28, 0.56, 0.16), with 1 S at 1.88 Å. Form B, which is 0.10 eV higher, is at (0.00, 0.00, 0.18), with 1 S at 1.87 Å. Form C, which is 1.01 eV higher, is a pair of S atoms 1.96 Å apart that share one S1 site. Form D, which is 1.05 eV higher, is a pair of S atoms 1.94 Å apart that share one S2 site. In HSE06, with the potential's correction for the cell's size, form A is the lowest, and form B is 0.03 eV higher. Energies are counted from the interstitial's lowest form, and the potential's values, with the same correction for the cell's size, are in brackets. Those, and the lengths of the hops, come from structures that the potential relaxed and DFT didn't. The interstitial's hop calculated in HSE06 is one from form A to form B, of 1.59 Å, with its saddle at 0.11 eV (0.23). The potential's own energies, on structures that it relaxed and DFT didn't, give 0.23 eV. Taken as they stand, DFT's give a path in the ab plane at 0.11 eV, which includes +0.03 eV for the cell's size, from structures that the potential relaxed and DFT didn't. That figure fails a check, so it may be far off, and doesn't count as a value. As the potential relaxes it, form A has equivalent places 0.5 Å apart, which the search counts as one. No saddle was sought for the step between them, so if the path needs that step, the barrier may be higher. For such a defect a potential can be much farther from DFT than for a simple ion in a salt. In the supercell the potential has 0.20 eV for the saddle that limits its own easiest path, and on the same structures, with no atom moved, a second potential, PET-OMat, has 0.00 eV."]}, "run_times": {"this_calculation": ["HSE06 single point, 16 runs: from 6 s (3 atoms, 100 k-points) to 3.2 min (49 atoms, 1 k-point, spin-polarised) on 16 vCPUs (AMD EPYC), summing to 31 min.", "r²SCAN+rVV10 single point, 10 runs: from 2 s (3 atoms, 100 k-points) to 2.6 min (49 atoms, 1 k-point, spin-polarised) on 4 vCPUs (AMD EPYC), summing to 22 min.", "The learned potential PET-MAD, relaxations and nudged elastic bands for an interstitial's hops (49 atoms, at least 16 paths, minima and saddles relaxed again with 193 atoms): 40 min on 16 vCPUs (AMD EPYC).", "The learned potential PET-MAD, finite-difference Hessian to precondition DFT's steps, 3 runs (49 atoms): 24 s each on 4 vCPUs (Intel Xeon), summing to 72 s.", "Together these used 20 vCPU-hours."]}}